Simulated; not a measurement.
{"formula": "MoO3", "space_group": "Pnma", "property": "a dopant's or impurity's charge states, levels and formation energy", "of": {"defect": "interstitial Cu"}, "series": ["Guests between the atoms in MoO3 (Pnma)", "Cu between the atoms in different crystals"], "results": {"r²SCAN+rVV10": {"method": {"name": "r²SCAN+rVV10 supercell at one k-point, searched from several starting structures in PBEsol, corrected for its size, and set against HSE06's band edges, with the energies of the states that are stable or nearly so from a larger supercell of 256 atoms", "program": "VASP 6.6.1 for the supercells and the alignment of the band edges, and our DFT code for the host's permittivities, gap in HSE06 and competing phases, with our own scripts for the search, the relaxations and the size correction", "known_error": "As it's run here, against 10 measured levels of interstitials (all in Si or Ge), this method was 0.08 eV off on average, or 7% of the gap (18% at worst), where guessing mid-gap is 27% off. Any that it didn't find in the gap (2) count as at its edge. That passed our mark. The tests of the method as it's run here weren't blind: the calculation, and our rules for which values count, were refined after results on those cases had been seen, though nothing was fitted to them. Formation energies were checked only for 8 interstitial 3d metals in Si, and were 0.43 eV (16%) from measured ones on average, and mostly too low.", "formation_energies": "They are VASP's, all lowered by 0.19 eV, which is our DFT code's difference from it on single points at a charge of +2, each with its own elements. That is because VASP's PAW files here are lighter."}, "values": {"host_band_gap_in_HSE06_eV": 3.25, "stable_charges": [3, 2, 1, 0], "further_charges_may_be_stable": true, "transition_levels": [{"charges": "+3/+2", "above_valence_band_eV": 0.46, "below_conduction_band_eV": 2.79}, {"charges": "+2/+1", "above_valence_band_eV": 1.85, "below_conduction_band_eV": 1.4}, {"charges": "+1/0", "above_valence_band_eV": 3.15, "below_conduction_band_eV": 0.1, "kind": "probably a shallow donor"}], "formation_energy_with_fermi_level_at_valence_band_top_eV": {"+3": -4.08, "+2": -3.62, "+1": -1.77, "0": 1.38}, "formation_energy_with_fermi_level_in_mid_gap_eV": -0.37, "growth_for_these_energies": {"favours_the_defect": "most", "chemical_potentials_from_elements_at_0_K_eV": {"Cu": -0.31}, "in_equilibrium_with": ["solid CuMoO₄ from the Materials Project", "solid Mo₈O₂₃ from the Materials Project"]}, "unpaired_electrons": {"+3": 0, "+2": 1, "+1": 0, "0": 1}, "capture_of_a_carrier": {"charge_before": 1, "captures": "hole", "zero_phonon_line_eV": 1.85, "relaxation_energy_eV": 0.84, "mean_phonon_energy_meV": 60, "huang_rhys_factor": null, "classical_barrier_to_nonradiative_capture_eV": 0.3, "emission_peak_if_radiative_eV": 1.01, "emission_width_at_300_K_eV": 0.58}}, "bader_charges": {"method": "Bader's partition of r²SCAN+rVV10's density in our DFT code, on VASP's structures and spins, in units of e. They are usually much smaller than formal charges.", "by_the_cell's_charge": {"+3": {"guest": 1.4, "nearest_neighbours": [{"element": "O", "count": 5, "mean_charge": -0.86, "in_the_perfect_crystal": -0.78}]}, "+2": {"guest": 1.29, "nearest_neighbours": [{"element": "O", "count": 5, "mean_charge": -0.89, "in_the_perfect_crystal": -0.78}]}, "+1": {"guest": 1.0, "nearest_neighbours": [{"element": "O", "count": 4, "mean_charge": -0.85, "in_the_perfect_crystal": -0.73}]}, "0": {"guest": 0.95, "nearest_neighbours": [{"element": "O", "count": 4, "mean_charge": -1.04, "in_the_perfect_crystal": -0.94}]}}}, "second_code": {"method": "Our DFT code repeated the stable states in r²SCAN+rVV10 as single points on VASP's structures and spins, with its own PAW files and its own energies of the elements. It then searched each for a lower electronic state, with the spin free and the atoms held. The structures, the band edges, any change in a larger supercell and any hydrogen-like estimate are taken from the first calculation, so those aren't checked.", "levels_above_valence_band": {"(+3/+2)": {"VASP_eV": 0.46, "dft_eV": 0.53, "difference_as_percent_of_the_gap": 2.2}, "(+2/+1)": {"VASP_eV": 1.85, "dft_eV": 1.92, "difference_as_percent_of_the_gap": 2.2}, "(+1/0)": {"VASP_eV": 3.15, "dft_eV": 3.17, "difference_as_percent_of_the_gap": 0.7}}, "formation_energy_from_the_elements_in_mid_gap": {"dft_eV": -0.68, "difference_as_percent": -37.8}, "search_by_charge": {"+3": "It found no state more than 0.05 eV lower.", "+2": "It found no state more than 0.05 eV lower.", "+1": "It found no state more than 0.05 eV lower.", "0": "It found no state more than 0.05 eV lower."}}, "g0w0": {"method": "Our DFT code ran G₀W₀ from r²SCAN, without spin–orbit coupling, on the host's own cell, with a k-mesh of 4×4×2, and on the defect's closed shells, with the supercell's 128 sites and one k-point. A closed shell's quasiparticle gives the level with the atoms held, and our own code corrects that for the cell's size, taking its charge as a point. VASP's energy of the relaxation that follows is added where an electron leaves, and subtracted where one arrives. A level that takes several electrons at once is the mean of its steps. These levels weren't converged in the cell's size or checked against measurements, and a d or f level can depend strongly on the functional from which G₀W₀ starts.", "host's_gap_eV": 3.52, "levels": {"(+3/+2)": {"r²SCAN+rVV10's_level_as_percent_of_HSE06's_gap": 14, "G₀W₀'s_level_above_its_valence_band_eV": 0.25, "as_percent_of_its_gap": 7, "steps": [{"from_charge": 3, "to_charge": 2, "G₀W₀'s_level_with_the_atoms_held_eV": 1.4, "r²SCAN+rVV10's_relaxation_energy_eV": 0.98, "change_in_a_larger_supercell_eV": -0.17}]}, "(+2/+1)": {"r²SCAN+rVV10's_level_as_percent_of_HSE06's_gap": 57, "G₀W₀'s_level_above_its_valence_band_eV": 2.02, "as_percent_of_its_gap": 57, "steps": [{"from_charge": 1, "to_charge": 2, "G₀W₀'s_level_with_the_atoms_held_eV": 1.27, "r²SCAN+rVV10's_relaxation_energy_eV": 0.84, "change_in_a_larger_supercell_eV": -0.09}]}}}}, "HSE06": {"method": {"name": "HSE06 supercell at one k-point, with the atoms relaxed from where r²SCAN+rVV10 left them after a search in PBEsol, and also from where the other hybrid did, and corrected for its size, with r²SCAN+rVV10's changes of energy in a larger supercell of 256 atoms", "program": "Our DFT code, after the semilocal runs in VASP 6.6.1, with our own scripts for the search, the relaxations and the size correction", "known_error": "As it's run here, against 9 measured levels of interstitials (all in Si or Ge), this method was 0.13 eV off on average, or 12% of the gap (28% at worst), where guessing mid-gap is 26% off. Any that it didn't find in the gap (2) count as at its edge. That missed our pass mark, since it lacked over a fifth of the levels. It gave no value for 1 more. The tests of the method as it's run here weren't blind: the calculation, and our rules for which values count, were refined after results on those cases had been seen, though nothing was fitted to them."}, "values": {"host_band_gap_eV": 3.52, "stable_charges": [3, 2, 1, 0], "further_charges_may_be_stable": true, "transition_levels": [{"charges": "+3/+2", "above_valence_band_eV": 0.22, "below_conduction_band_eV": 3.3}, {"charges": "+2/+1", "above_valence_band_eV": 2.28, "below_conduction_band_eV": 1.24}, {"charges": "+1/0", "above_valence_band_eV": 3.2, "below_conduction_band_eV": 0.32, "doubt": "One of its states may have a widely spread carrier, so it is less sure"}], "capture_of_a_carrier": {"charge_before": 1, "captures": "hole", "zero_phonon_line_eV": 2.28, "relaxation_energy_eV": 1.08, "mean_phonon_energy_meV": 68, "huang_rhys_factor": null, "classical_barrier_to_nonradiative_capture_eV": 0.33, "emission_peak_if_radiative_eV": 1.2, "emission_width_at_300_K_eV": 0.69}}}, "DD-RSH-CAM": {"method": {"name": "DD-RSH-CAM supercell at one k-point, with the atoms relaxed from where r²SCAN+rVV10 left them after a search in PBEsol, and also from where the other hybrid did, and corrected for its size, with r²SCAN+rVV10's changes of energy in a larger supercell of 256 atoms", "program": "Our DFT code, after the semilocal runs in VASP 6.6.1, with our own scripts for the search, the relaxations and the size correction", "known_error": "As it's run here, against 9 measured levels of interstitials (all in Si or Ge), this method was 0.23 eV off on average, or 20% of the gap (54% at worst), and mostly too high, where guessing mid-gap is 26% off. Any that it didn't find in the gap (2) count as at its edge. That missed our pass mark, since it lacked over a fifth of the levels. It gave no value for 1 more. The tests of the method as it's run here weren't blind: the calculation, and our rules for which values count, were refined after results on those cases had been seen, though nothing was fitted to them."}, "values": {"host_band_gap_eV": 4.65, "stable_charges": [3, 2, 0, -1], "further_charges_may_be_stable": true, "transition_levels": [{"charges": "+3/+2", "above_valence_band_eV": 1.1, "below_conduction_band_eV": 3.55}, {"charges": "+2/0", "above_valence_band_eV": 3.97, "below_conduction_band_eV": 0.69, "doubt": "One of its states may have a widely spread carrier, so it is less sure"}, {"charges": "0/-1", "above_valence_band_eV": 4.18, "below_conduction_band_eV": 0.47, "doubt": "One of its states may have a widely spread carrier, so it is less sure"}]}}}, "formation_energy_from_the_elements_in_mid_gap": {"about": "The guest comes from its element at 0 K, and any atom that it replaces returns to its own, so no compound limits their chemical potentials. The Fermi level is in the middle of HSE06's gap, and each method has its own lowest charge there. The elements have r²SCAN's structures and magnetic orders in each method, but for weak moments and moves worth under 0.05 eV, and any change that r²SCAN found in a larger supercell is added in each. Unless it's noted otherwise, the r²SCAN and rev-vdW-DF2 values are VASP's, shifted by our DFT code's difference from it on single points in r²SCAN. The HSE06 value comes from the same code and supercells as its levels, with no dispersion forces. The rev-vdW-DF2 value comes from single points in VASP on r²SCAN's structures and spins, at each charge within 0.5 eV of the lowest in r²SCAN. HSE06's and rev-vdW-DF2's formation energies haven't been checked against measurements. The charge in mid-gap is +2 in r²SCAN+rVV10, +2 in HSE06, +1 in rev-vdW-DF2.", "r²SCAN+rVV10": {"program": "VASP, shifted towards our DFT code", "charge": 2, "energy_eV": -0.68}, "HSE06": {"program": "our DFT code", "charge": 2, "energy_eV": -0.68, "by_charge_with_fermi_level_at_valence_band_top_eV": {"+3": -4.42, "+2": -4.2, "+1": -1.92, "0": 1.28}}, "rev-vdW-DF2": {"program": "VASP, shifted towards our DFT code", "charge": 1, "energy_eV": -0.26}, "agreement": {"on_the_sign": "they agree", "spread_eV": 0.42, "spread_as_percent_of_the_mean_size": 78}}, "explaining_quantities": {"about": "These are for the first supercell, and the charges that came out stable, except those whose energy is only an estimate. Each functional relaxes from the last one's structure, and stops once it's predicted to gain under 8 meV more (16 in r²SCAN, after its first step), so distances may be a few hundredths of an Å off its own minimum, or still the last one's. One k-point can split bonds that should be equal, by as much as 6% for a soft centre in a narrow gap, and so a splitting of that size doesn't show a real distortion. A guest's move off its site may be false too. Orbitals are Kohn–Sham ones at the supercell's one k-point, which misses the band edges, and count from that functional's own valence-band top with no correction for the cell's charge, so they aren't transition levels. The nearest atoms needn't all be bonded.", "host_band_edges_on_r²SCAN+rVV10's_structure_with_the_mean_potentials_aligned": {"r²SCAN+rVV10": {"valence_band_top_eV": 0.0, "conduction_band_bottom_eV": 2.3}, "HSE06": {"valence_band_top_eV": -0.65, "conduction_band_bottom_eV": 2.59}}, "host_static_permittivity_in_r²SCAN_principal_values": [6.6, 11.2, 29.5], "r²SCAN+rVV10": {"moments_and_shares": "within VASP's atomic spheres", "by_charge": {"+3": {"nearest_atoms_Å": {"O": [1.81, 1.82, 1.83, 1.84, 2.07]}, "largest_move_of_a_host_atom_Å": 0.45, "the_cell's_moment_μB": 0, "highest_filled_orbital": {"eV": 0.07, "percent_on_the_guest": 0}, "lowest_empty_orbital": {"eV": 0.77, "percent_on_the_guest": 43}}, "+2": {"nearest_atoms_Å": {"O": [1.89, 1.92, 1.93, 1.95, 2.04]}, "largest_move_of_a_host_atom_Å": 0.26, "the_cell's_moment_μB": 1, "moment_on_the_guest_μB": 0.62, "highest_filled_orbital": {"eV": -0.01, "percent_on_the_guest": 58}, "lowest_empty_orbital": {"eV": 1.57, "percent_on_the_guest": 59}}, "+1": {"nearest_atoms_Å": {"O": [1.9, 1.9, 1.97, 2.01]}, "largest_move_of_a_host_atom_Å": 0.23, "the_cell's_moment_μB": 0, "highest_filled_orbital": {"eV": 1.25, "percent_on_the_guest": 62}, "lowest_empty_orbital": {"eV": 2.4, "percent_on_the_guest": 1}}, "0": {"nearest_atoms_Å": {"O": [1.84, 1.95, 1.96, 2.16]}, "largest_move_of_a_host_atom_Å": 0.2, "the_cell's_moment_μB": 1, "moment_on_the_guest_μB": 0.05, "highest_filled_orbital": {"eV": 2.01, "percent_on_the_guest": 8}, "lowest_empty_orbital": {"eV": 2.3, "percent_on_the_guest": 6}}}}, "HSE06": {"moments_and_shares": "Hirshfeld's and Voronoi's, in our DFT code", "by_charge": {"+3": {"nearest_atoms_Å": {"O": [1.9, 1.9, 1.91, 1.97, 1.97]}, "largest_move_of_a_host_atom_Å": 0.59, "the_cell's_moment_μB": 2, "moment_on_the_guest_μB": 0.8, "highest_filled_orbital": {"eV": 0.13, "percent_on_the_guest": 0}, "lowest_empty_orbital": {"eV": 2.2, "percent_on_the_guest": 8}}, "+2": {"nearest_atoms_Å": {"O": [1.89, 1.94, 1.95, 1.95, 2.05]}, "largest_move_of_a_host_atom_Å": 0.25, "the_cell's_moment_μB": 1, "moment_on_the_guest_μB": 0.73, "highest_filled_orbital": {"eV": -0.04, "percent_on_the_guest": 0}, "lowest_empty_orbital": {"eV": 3.32, "percent_on_the_guest": 0}}, "+1": {"nearest_atoms_Å": {"O": [1.92, 1.92, 2.02, 2.04]}, "largest_move_of_a_host_atom_Å": 0.22, "the_cell's_moment_μB": 0, "highest_filled_orbital": {"eV": 1.3, "percent_on_the_guest": 59}, "lowest_empty_orbital": {"eV": 3.6, "percent_on_the_guest": 0}}, "0": {"nearest_atoms_Å": {"O": [1.88, 1.99, 1.99, 2.19]}, "largest_move_of_a_host_atom_Å": 0.19, "the_cell's_moment_μB": 1, "moment_on_the_guest_μB": 0.03, "highest_filled_orbital": {"eV": 2.76, "percent_on_the_guest": 4}, "lowest_empty_orbital": {"eV": 3.53, "percent_on_the_guest": 3}}}}, "DD-RSH-CAM": {"moments_and_shares": "Hirshfeld's and Voronoi's, in our DFT code", "by_charge": {"+3": {"nearest_atoms_Å": {"O": [1.91, 1.93, 1.94, 1.94, 2.07]}, "largest_move_of_a_host_atom_Å": 0.6, "the_cell's_moment_μB": 0, "moment_on_the_guest_μB": 0.86, "highest_filled_orbital": {"eV": 0.11, "percent_on_the_guest": 0}, "lowest_empty_orbital": {"eV": 3.5, "percent_on_the_guest": 0}}, "+2": {"nearest_atoms_Å": {"O": [1.89, 1.94, 1.95, 1.96, 2.08]}, "largest_move_of_a_host_atom_Å": 0.25, "the_cell's_moment_μB": 1, "moment_on_the_guest_μB": 0.87, "highest_filled_orbital": {"eV": -0.06, "percent_on_the_guest": 0}, "lowest_empty_orbital": {"eV": 4.48, "percent_on_the_guest": 0}}, "0": {"nearest_atoms_Å": {"O": [1.9, 2.04, 2.1, 2.21]}, "largest_move_of_a_host_atom_Å": 0.27, "the_cell's_moment_μB": 1, "moment_on_the_guest_μB": 0.01, "highest_filled_orbital": {"eV": 2.36, "percent_on_the_guest": 2}, "lowest_empty_orbital": {"eV": 4.72, "percent_on_the_guest": 0}}, "-1": {"nearest_atoms_Å": {"O": [1.9, 1.99, 2.07, 2.37]}, "largest_move_of_a_host_atom_Å": 0.53, "the_cell's_moment_μB": 0, "highest_filled_orbital": {"eV": 2.74, "percent_on_the_guest": 0}, "lowest_empty_orbital": {"eV": 4.55, "percent_on_the_guest": 0}}}}}, "structure": {"host": {"relaxed_in": "r²SCAN+rVV10", "relaxed_by": "our DFT code", "cell": {"a": 13.764, "b": 3.678, "c": 3.904}, "sites": [["Mo", "4c", 0.1049, 0.25, 0.0773], ["O", "4c", 0.0888, 0.25, 0.5205], ["O", "4c", 0.2256, 0.25, 0.034], ["O", "4c", 0.4338, 0.25, 0.4997]], "starting_structure": "a measured one from the Crystallography Open Database"}, "defect_in_r²SCAN+rVV10": {"supercell_vectors_Å": [[0.0, 7.357, -7.807], [0.0, -7.357, -7.807], [-13.764, 0.0, 0.0]], "the_16_nearest_atoms_from_the_guest_by_charge_Å": {"+3": [["O", -0.08, -0.07, -1.81], ["O", 1.09, 1.46, 0.03], ["O", -0.02, -0.1, 1.82], ["O", -1.8, -0.38, 0.1], ["O", 0.98, -1.83, -0.05], ["Mo", -1.78, -0.25, 2.06], ["Mo", -1.81, -0.25, -2.22], ["O", 3.21, -0.22, 0.04], ["Mo", 2.8, 1.65, -0.27], ["O", -2.2, 1.59, -1.85], ["O", -2.18, 1.61, 1.98], ["Mo", 2.66, -2.06, -0.25], ["O", -2.12, -2.08, -1.94], ["O", -2.12, -2.11, 2.08], ["O", 2.82, 1.63, -1.98], ["O", 2.87, 1.61, 1.95]], "+2": [["O", 0.22, 0.0, 1.88], ["O", -0.82, 1.74, -0.02], ["O", -0.81, -1.75, -0.02], ["O", 0.14, 0.0, -1.94], ["O", 2.03, 0.0, -0.14], ["Mo", 1.88, 0.0, -1.93], ["Mo", 1.93, -0.01, 2.24], ["O", -2.98, 0.0, -0.1], ["Mo", -2.52, 1.86, 0.21], ["Mo", -2.51, -1.87, 0.21], ["O", 2.31, 1.82, 1.86], ["O", 2.31, -1.83, 1.86], ["O", 2.3, 1.84, -2.1], ["O", 2.29, -1.85, -2.1], ["O", -2.62, 1.83, 1.93], ["O", -2.62, -1.84, 1.93]], "+1": [["O", -0.2, 1.89, 0.04], ["O", -0.2, -1.89, 0.05], ["O", 0.71, -0.01, -1.84], ["O", 0.75, 0.0, 1.87], ["O", -2.51, 0.0, -0.01], ["O", 2.67, -0.01, -0.05], ["Mo", -1.92, 1.87, 0.24], ["Mo", -1.92, -1.88, 0.24], ["Mo", 2.42, -0.01, -1.77], ["Mo", 2.42, -0.01, 2.21], ["O", -2.04, 1.79, -1.94], ["O", -2.04, -1.8, -1.93], ["O", -2.07, 1.85, 1.96], ["O", -2.07, -1.85, 1.96], ["O", 2.86, 1.83, 1.88], ["O", 2.86, -1.84, 1.89]], "0": [["O", 1.84, -0.01, 0.1], ["O", -0.86, 1.74, 0.21], ["O", -0.85, -1.75, 0.21], ["O", -1.19, -0.01, -1.8], ["O", -1.21, -0.01, 2.27], ["Mo", -0.63, 1.85, 2.05], ["O", 0.99, 1.86, -1.9], ["Mo", -0.63, -1.86, 2.04], ["O", 0.99, -1.87, -1.9], ["Mo", -0.68, 1.88, -2.06], ["Mo", -0.68, -1.9, -2.07], ["O", 1.03, 1.85, 2.12], ["O", 1.03, -1.87, 2.12], ["O", -3.31, -0.01, 0.28], ["Mo", 3.52, -0.01, -0.1], ["Mo", -3.55, -0.01, -1.45]]}}}, "notes": {"on all the methods": ["Charges from +3 to −1 were calculated, in a supercell of 128 atoms whose images lie 10.7 Å apart. There, at one mean-value k-point, away from Γ, VASP relaxed 99 defect structures with PBEsol, and then, with r²SCAN+rVV10, the best at each charge that the defect held. A relaxation stops, often at its first step in the second functional, once it is predicted to gain under 4 meV more in the first or 8 meV in the second (16 after its first step), and that gain is counted. One that runs out of steps may have up to 50 meV left. The size correction (after Kumagai and Oba) uses a static permittivity of 7 to 29 by axis. Of the structures in PBEsol, 60 began from random places, at charges of +3, +2, +1, 0 and −1, and eleven of these came to no usable end. Where PBEsol left other forms near the best there, the lowest few were relaxed in r²SCAN+rVV10 too. Last, ten in PBEsol began from the best structure of a nearby charge. That stage found no clearly lower state that is counted. Since the first supercell's size can decide between close structures, one more of them, at a charge of +3, was relaxed in r²SCAN+rVV10 in a larger one too. No clearly lower state came of that.", "Only its likeliest places and some random ones were calculated, so a lower one may have been missed.", "A guest that takes a host atom's site, and leaves that atom between the others, can count as this defect too, but the search often misses such forms. The values aren't compared with those of the two as separate defects, which may cost less.", "Only the nearest neighbours are listed, so longer bonds may be left out.", "Every value leaves out spin–orbit coupling, which in r²SCAN+rVV10 hardly changes the host's gap.", "The host was relaxed with its symmetry kept. On a coarser k-mesh that both codes took, VASP's gap with the supercell's PAW files differs from our DFT code's in HSE06 by −0.014 eV (−0.4%), and in DD-RSH-CAM by −0.025 eV (−0.6%).", "DD-RSH-CAM's share of exact exchange comes from the electronic permittivity in r²SCAN, and wasn't made self-consistent. Fitted to the screening in the random-phase approximation on r²SCAN's bands, its inverse range is 1.38 Å⁻¹.", "The search can still miss a lower structure. In 91 settled defects of a random sample, twelve further random starting structures at each charge that they held lowered the least energy at some Fermi level by over 0.1 eV in 11, in r²SCAN's first supercell. The median of those falls was 0.4 eV (17% of the gap), and the largest 1.9 eV. Counting unstable charges too, 27 of 424 states fell by over 0.1 eV. This record's values include no such further random structures.", "To scale any error here, 0.1 eV is 3.1% of this crystal's gap in HSE06. The tests and other runs of ours that the methods' notes cite mostly used earlier builds of the programs."], "on r²SCAN+rVV10": ["Aligned by the mean electrostatic potential, HSE06's valence-band top lies 0.66 eV below r²SCAN+rVV10's, and its conduction-band bottom 0.29 eV above r²SCAN+rVV10's, whose gap is 2.30 eV with the supercell's settings. Unless it is said below, a deep level stays put while those edges move, so its depth changes by that edge's shift.", "With r²SCAN+rVV10, VASP also relaxed the states that are stable or nearly so in a larger supercell, of 256 atoms whose images lie 15.6 Å apart, and corrected them likewise. That changed their energies by +0.25 eV at +3, +0.09 eV at +2, 0.00 eV at +1 and +0.05 eV at 0. The results include those changes, while the structures and the relaxation that follows a capture are the first cell's. Any other charge takes the change of the nearest one that was repeated. Counting from the valence-band top, the first cell alone gave (+3/+2) at 0.63 eV; (+2/+1) at 1.94 eV; (+1/0) at 3.10 eV. A still larger cell might move (+3/+2) by up to as much again, either way.", "At a charge of 0 the electron has a wide orbital made of the band's own states, so that electron's energy is counted from the conduction-band bottom, and moves with it from r²SCAN to HSE06.", "At a charge of +1, it has 4 O at 1.90 to 2.01 Å. At a charge of 0, with one unpaired electron and 74% of the atoms' spin on six Mo, it has 4 O at 1.84 to 2.16 Å. At a charge of +2, with one unpaired electron and 58% of the atoms' spin on one Cu, it has 5 O at 1.89 to 2.04 Å. At a charge of +3, it has 5 O at 1.81 to 2.07 Å.", "From its element at 0 K, whatever else that would form, it costs 0.31 eV less.", "At a charge of +1 the defect can capture a hole from the valence-band top, which frees 1.85 eV. The atoms then move, by 4.9 amu^½ Å in mass-weighted distance, and give 0.84 eV to phonons, so the emission peaks at 1.01 eV. Of that relaxation, 0.26 eV is the correction for the cell's size, mostly for the ions' polarisation beyond it. The motion and its forces are only those within the cell. By the forces that set off that motion, the phonons' mean energy is 60 meV. That makes the band 0.53 eV wide at half its height in the cold, and 0.58 eV at 300 K. The two states' parabolas cross 0.30 eV up, which is the classical barrier to capture without light. Any error in HSE06's gap passes into these energies. Stiff modes rule the phonons' mean energy, and far softer ones the atoms' motion, so that Huang–Rhys factor can't be trusted. This isn't the light of a transition within Cu's own d or f shells, which wasn't calculated. In our tests of an earlier version of this method in GaN, emission peaks were 0.15 to 0.9 eV too low, or 4 to 26% of its gap.", "Where Cu has a partly filled d or f shell, its levels are less sure, since r²SCAN misplaces such a shell.", "These further numbers aren't settled. A state at a charge of −1 isn't counted, since a carrier is too loosely held for this method to be trusted on its energy. If it is counted, then by r²SCAN+rVV10's own states, at +3, +2, +1, 0 and −1, (0/−1) lies 0.00 eV below the conduction-band bottom. A carrier in a wide orbital is counted from its band edge there, and moves with it from r²SCAN to HSE06. The energy of so spread an electron depends on the cell. At its one k-point, the perfect crystal's lowest empty level lies 0.17 eV above the conduction-band bottom.", "O₂ is taken as no richer than at 1000 K and 1 bar, and all else is at 0 K. With the Fermi level less than 1.81 eV above the valence-band top its energy is below zero, so it would form until it had pushed the Fermi level back.", "The level (+1/0) is probably shallow, since nearly all of its depth is the correction for the cell's size. The level (+3/+2) lies inside r²SCAN's own valence band, and would leave the gap if it moved with that edge to HSE06's. In such a compound of Mo, HSE06's gap may be too wide as well as too narrow, and the levels' depths err with it. The edges' error also passes into the formation energies of charged states, and of those with a shallow or localised carrier.", "The chemical potentials rest on energies at 0 K in r²SCAN+rVV10, by our DFT code, of the elements, the host and any competing phases, each relaxed within its symmetry and searched for lower magnetic states in small cells. Those phases were picked from lists of known and predicted crystals by earlier calculations and learned potentials' estimates, so one may have been missed. Unmeasured cells that seem to be only the host with a little of the guest weren't counted.", "By these energies, which may misrank them, this crystal lies at least 24 meV per atom above another form of its formula. Competing phases that are at least four fifths that formula were raised by as much for that part of their atoms, or that difference would count many times over."], "on HSE06": ["Our DFT code then relaxed the perfect cell and seven of the defect's structures in HSE06, on the same lattice but without dispersion forces. The perfect cell's atoms moved by up to 0.05 Å, which gained 0.63 eV, and the defect's structures were given the same moves beforehand. The valence-band top and the gap of 3.52 eV are HSE06's by our DFT code for the crystal's own cell, whose atoms were relaxed likewise, but on a k-mesh and with its symmetry kept. That widened the gap by 0.27 eV.", "A carrier that is widely spread in r²SCAN isn't shown to be localised in the hybrid. Such an electron's level is less sure, and for interstitial 3d metals in Si has come out too shallow.", "At each structure's end our DFT code searched for a lower electronic state, with the net spin free. The atoms were held in that search, so it can miss a state that is lower only once they have moved. At a charge of +3 the state that counts is that search's, with two unpaired electrons, and lies 0.11 eV below the state with no net spin from which the search began, which is part of its gain on relaxing.", "At a charge of +3 the defect was also relaxed from the structure and spin that it has in DD-RSH-CAM, which gave the state that counts, whose gain on relaxing is from there. At a charge of −1 the defect was also relaxed from the structure and spin that it has in DD-RSH-CAM, which gave no clearly lower state that it holds tightly.", "With r²SCAN+rVV10, VASP also relaxed the states that are stable or nearly so in a larger supercell, of 256 atoms whose images lie 15.6 Å apart, and corrected them likewise. That changed their energies by +0.25 eV at +3, +0.09 eV at +2, 0.00 eV at +1 and +0.05 eV at 0. HSE06 wasn't run in that cell, and its energies at those charges are given the same changes. A still larger cell might move a level by up to as much again, either way. Any other charge takes the change of the nearest one that was repeated.", "As the Fermi level rises through the gap, the defect's charge goes from +3 to +2, then +1, then 0. (+3/+2) lies 0.22 eV above the valence-band top and 3.30 eV below the conduction-band bottom. (+2/+1) lies 2.28 eV above the valence-band top and 1.24 eV below the conduction-band bottom. (+1/0) lies 3.20 eV above the valence-band top and 0.32 eV below the conduction-band bottom. No negative state was found to be stable in the gap.", "Counting from the valence-band top, the study from r²SCAN+rVV10's energies, in HSE06's gap of 3.25 eV on r²SCAN's structure, has (+3/+2) at 0.46 eV; (+2/+1) at 1.85 eV; (+1/0) at 3.15 eV.", "At a charge of +1, it has 4 O at 1.92 to 2.04 Å. At a charge of +2, with one unpaired electron and 69% of the atoms' spin on one Cu, it has 5 O at 1.89 to 2.05 Å. At a charge of 0, with one unpaired electron and 58% of the atoms' spin on four Mo, it has 4 O at 1.88 to 2.19 Å. At a charge of +3, with two unpaired electrons and 85% of the atoms' spin on one O and one Cu, it has 5 O at 1.90 to 1.97 Å.", "The defect's own relaxation in HSE06 gained 0.17 eV at +3, 0.03 eV at +2, 0.03 eV at +1 and 0.04 eV at 0.", "At a charge of +1 the defect can capture a hole from the valence-band top, which frees 2.28 eV. The atoms then move, by 4.8 amu^½ Å in mass-weighted distance, and give 1.08 eV to phonons, so the emission peaks at 1.20 eV. Of that relaxation, 0.29 eV is the correction for the cell's size, mostly for the ions' polarisation beyond it. The motion and its forces are only those within the cell. By the forces that set off that motion, the phonons' mean energy is 68 meV. That makes the band 0.64 eV wide at half its height in the cold, and 0.69 eV at 300 K. The two states' parabolas cross 0.33 eV up, which is the classical barrier to capture without light. Any error in HSE06's gap passes into these energies. Stiff modes rule the phonons' mean energy, and far softer ones the atoms' motion, so that Huang–Rhys factor can't be trusted. This isn't the light of a transition within Cu's own d or f shells, which wasn't calculated. This hybrid's light, as it's calculated here, wasn't checked against measurement.", "Where Cu has a partly filled d or f shell, its levels are less sure, since its starting structures and spins come from semilocal functionals, and a hybrid too can misplace such a shell. That near the valence-band top, and at so high a charge, (+3/+2) may not lie in the gap at all, given the error of the correction for the cell's size.", "These further numbers aren't settled. A state at a charge of −1 isn't counted, since a carrier is held only weakly or loosely, and a distortion that wasn't calculated might trap it. If it is counted, then by HSE06's own states, at +3, +2, +1, 0 and −1, (0/−1) lies 0.26 eV below the conduction-band bottom. The energy of so spread an electron depends on the cell. At its one k-point, the perfect crystal's lowest empty level lies 0.15 eV above the conduction-band bottom, and the electron gains up to 0.08 eV by exchange with itself.", "In such a compound of Mo, HSE06's gap may be too wide as well as too narrow, and the levels' depths err with it.", "The search can miss holes that are trapped on separate anions, and the hybrid was given a further start for them only where its notes say so, on one choice of atoms. So a state with several holes may lie lower than any here, by some tenths of an eV or more, which would move or add levels on the valence band's side."], "on DD-RSH-CAM": ["Our DFT code then relaxed the perfect cell and six of the defect's structures in DD-RSH-CAM, on the same lattice but without dispersion forces. The perfect cell's atoms moved by up to 0.10 Å, which gained 2.70 eV, and the defect's structures were given the same moves beforehand. The valence-band top and the gap of 4.65 eV are DD-RSH-CAM's by our DFT code for the crystal's own cell, whose atoms were relaxed likewise, but on a k-mesh and with its symmetry kept. That widened the gap by 0.53 eV. DD-RSH-CAM's share of exact exchange falls from 100% at short range to 20% at long range, which is the inverse of the crystal's electronic permittivity, and is half way between at 0.3 Å. Where a band edge is made of d levels whose shell isn't full, DD-RSH-CAM's gap can be far too wide: by 1 to 3 eV in the monoxides from MnO to NiO (Liu et al., 2020, J. Phys.: Condens. Matter 32, 015502). In our tests it is 0.7 eV too wide in TiO₂, whose shell is empty, and in LiCoO₂, whose cobalt has no moment, it is 6.5 eV where HSE06 gives 4.2.", "At each structure's end our DFT code searched for a lower electronic state, with the net spin free. The atoms were held in that search, so it can miss a state that is lower only once they have moved. At a charge of +3 the state that counts is that search's, with opposed moments and no net spin, and lies 1.36 eV below the state with no net spin from which the search began, which is part of its gain on relaxing. At a charge of −1 the state that counts is that search's, with opposed moments and no net spin, and lies 0.18 eV below the state with no net spin from which the search began, which is part of its gain on relaxing.", "At a charge of +3 the defect was also relaxed from the structure and spin that it has in HSE06, which gave no clearly lower state that it holds tightly.", "With r²SCAN+rVV10, VASP also relaxed the states that are stable or nearly so in a larger supercell, of 256 atoms whose images lie 15.6 Å apart, and corrected them likewise. That changed their energies by +0.25 eV at +3, +0.09 eV at +2, 0.00 eV at +1 and +0.05 eV at 0. DD-RSH-CAM wasn't run in that cell, and its energies at those charges are given the same changes. A still larger cell might move a level by up to as much again, either way. Any other charge takes the change of the nearest one that was repeated.", "As the Fermi level rises through the gap, the defect's charge goes from +3 to +2, then 0, then −1. (+3/+2) lies 1.10 eV above the valence-band top and 3.55 eV below the conduction-band bottom. (+2/0) lies 3.97 eV above the valence-band top and 0.69 eV below the conduction-band bottom. It takes more than one electron at once (negative U), and there the charge +1 lies 0.18 eV higher. (0/−1) lies 4.18 eV above the valence-band top and 0.47 eV below the conduction-band bottom.", "Counting from the valence-band top, the study from r²SCAN+rVV10's energies, in HSE06's gap of 3.2 eV, has (+3/+2) at 0.46 eV; (+2/+1) at 1.85 eV; (+1/0) at 3.15 eV. That puts (+3/+2) 2.79 eV, (+2/+1) 1.40 eV and (+1/0) 0.10 eV below HSE06's conduction-band bottom.", "At a charge of +2, with one unpaired electron and 82% of the atoms' spin on one Cu, it has 5 O at 1.89 to 2.08 Å. At a charge of 0, with one unpaired electron and 61% of the atoms' spin on one Mo, it has 4 O at 1.90 to 2.21 Å. At a charge of +3, it has 5 O at 1.91 to 2.07 Å. At a charge of −1, it has 3 O at 1.90 to 2.07 Å.", "At a charge of +1 it can rearrange, but the best such structure that was found misses being stable by 0.18 eV where it comes nearest: it has 4 O at 1.95 to 2.06 Å.", "The defect's own relaxation in DD-RSH-CAM gained 1.64 eV at +3, 0.07 eV at +2, 0.10 eV at +1, 0.37 eV at 0 and 0.50 eV at −1.", "At a charge of +3 the defect can capture an electron from the conduction-band bottom, which frees 3.55 eV. Its luminescence isn't settled, since in one parabola the forces would account for under half of the relaxation within the cell (as where a bond forms or breaks, or more rarely where one k-point sets the two states' unlike orientations apart in energy). The atoms then move, by 5.5 amu^½ Å in mass-weighted distance. Any error in DD-RSH-CAM's gap passes into these energies.", "Where Cu has a partly filled d or f shell, its levels are less sure, since its starting structures and spins come from semilocal functionals, and a hybrid too can misplace such a shell.", "The study in r²SCAN doesn't count a charge of −1, since a carrier is too loosely held there. By that study one electron traps itself in the perfect crystal, and gains perhaps 0.24 eV. So the last electron may belong or pass to the host, and that charge may not be stable.", "The search can miss holes that are trapped on separate anions, and the hybrid was given a further start for them only where its notes say so, on one choice of atoms. So a state with several holes may lie lower than any here, by some tenths of an eV or more, which would move or add levels on the valence band's side.", "No charge more positive than +3 was calculated, though it may reach one, so a level may be missing, and the formation energy too high."]}, "run_times": ["HSE06 single point, with a search for lower states, in our DFT code, 2 runs (128 to 129 atoms): 554 to 709 s each on 16 vCPUs (AMD EPYC, Intel Xeon).", "HSE06 relaxation, with a search for lower states, in our DFT code, 8 runs (128 to 129 atoms): 529 to 4,183 s each on 16 vCPUs (AMD EPYC, Intel Xeon).", "HSE06 band edges of the host in our DFT code (16 atoms): 18 s on 16 vCPUs (AMD EPYC).", "HSE06 relaxation of the host's own cell in our DFT code (16 atoms): 95 s on 8 vCPUs (AMD EPYC).", "HSE06 band edges of the host in our DFT code (16 atoms): 56 s on 8 vCPUs (AMD EPYC).", "DD-RSH-CAM single point, with a search for lower states, in our DFT code, 2 runs (128 to 129 atoms): 939 to 2,145 s each on 16 vCPUs (AMD EPYC, Intel Xeon).", "DD-RSH-CAM relaxation, with a search for lower states, in our DFT code, 8 runs (128 to 129 atoms): 941 to 18,548 s each on 16 vCPUs (AMD EPYC, Intel Xeon).", "DD-RSH-CAM band edges of the host in our DFT code (16 atoms): 22 s on 16 vCPUs (AMD EPYC).", "DD-RSH-CAM relaxation of the host's own cell in our DFT code (16 atoms): 188 s on 8 vCPUs (Intel Xeon).", "DD-RSH-CAM band edges of the host in our DFT code (16 atoms): 86 s on 8 vCPUs (AMD EPYC).", "HSE06 single point of a reference in our DFT code (1 atoms): 38 s on 8 vCPUs (AMD EPYC).", "r²SCAN+rVV10 single point, with a search for lower states, in our DFT code, 5 runs (128 to 129 atoms): 67 to 402 s each on 16 vCPUs (AMD EPYC, Intel Xeon).", "r²SCAN+rVV10 single point of a reference in our DFT code (1 atoms): 4 s on 8 vCPUs (AMD EPYC).", "G₀W₀ of the host in our DFT code (16 atoms): 38 s on 16 vCPUs (Intel Xeon).", "G₀W₀ of a doped supercell in our DFT code, 2 runs (129 atoms): 190 to 194 s each on 16 vCPUs (Intel Xeon)."]}